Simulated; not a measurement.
{"formula": "Y2TiIr4Si3", "space_group": "P-4m2", "property": "orbital make-up of the electronic states", "method": {"name": "r²SCAN, with Löwdin's projections of the states", "program": "our DFT code", "known_error": "In our tests on 61 crystals, our DFT code and VASP agreed within 0.05 eV on a centre and 1 point on a share nine times in ten, but another choice of orbitals often changes a share by 10 to 60% of itself, and typically moves a centre by 0.1 eV, or by 0.3 for an early metal's d and 0.7 for a metal's p."}, "notes": ["Our DFT code projects the states on free atoms' orbitals, made orthogonal by Löwdin's method, and our own script averages over energy, so counts and shares are approximate.", "A shell's centre is the mean energy of the middle 80% of its filled states, over all its element's atoms, and its marks are the means around their 10% and 90% points. Its count includes its share of the bonds, so a formally empty shell has one too.", "Energies are from the Fermi level, and states are counted down to −12 eV, or −17 for Y 4d, Ti 3d and Si 3p. A shell may have gaps between its marks, so its centre is a mean and needn't be a level. Weight in a distant band can pull a mark far out, and the centre too.", "Densities of states are of both spins, and are converged to about 5%, except beside narrow peaks and in dips. Those at the Fermi level are averaged over about 0.1 eV, so beside a steep edge they take in its tail.", "The rest of the states lies in shells that aren't named, such as most elements' outer s, or in no orbital, as between the atoms. Most metals' empty p shells aren't projected on, so their neighbours' counts and shares take in part of that weight.", "The d shell of Y is wide enough to take in part of the neighbours' states, so its weight in the filled states and at the Fermi level can be too high.", "These states are calculated without spin–orbit coupling, which would split Ir 5d."], "values": {"filled_shells": {"Y 4d": {"electrons_per_atom": 2.0, "centre_eV": -2.92, "lower_mark_eV": -7.5, "upper_mark_eV": -0.3}, "Ti 3d": {"electrons_per_atom": 2.8, "centre_eV": -2.48, "lower_mark_eV": -5.0, "upper_mark_eV": -0.3}, "Ir 5d": {"electrons_per_atom": 8.1, "centre_eV": -3.46, "lower_mark_eV": -5.7, "upper_mark_eV": -1.6}, "Si 3p": {"electrons_per_atom": 2.9, "centre_eV": -4.25, "lower_mark_eV": -6.4, "upper_mark_eV": -0.9}}, "states_at_the_fermi_level_per_eV_per_atom": 0.45, "mean_states_per_eV_per_atom_in_ranges_from_the_fermi_level": {"−1.5 to 0 eV": 0.49, "−0.3 to 0 eV": 0.54, "0 to 0.3 eV": 0.6, "0 to 1.5 eV": 0.44}, "shares_at_the_fermi_level_percent": {"Y 4d": 24, "Ir 5d": 23, "Ti 3d": 22, "Si 3p": 19, "the rest": 12}, "states_at_the_fermi_level_per_eV_per_atom_of_its_element": {"Y 4d": 0.54, "Ti 3d": 0.98, "Ir 5d": 0.25, "Si 3p": 0.28}}, "structure": {"cell": {"a": 4.052, "c": 10.37}, "sites": [["Y", "2g", 0, 0.5, 0.2595], ["Ti", "1a", 0, 0, 0], ["Ir", "1c", 0.5, 0.5, 0.5], ["Ir", "1d", 0, 0, 0.5], ["Ir", "2g", 0, 0.5, 0.8569], ["Si", "1b", 0.5, 0.5, 0], ["Si", "2g", 0, 0.5, 0.6256]], "relaxed_in": "r²SCAN", "starting_structure": "a calculated one from the Alexandria database"}, "ground_state": {"method": "r²SCAN", "program": "our DFT code", "energy_above_hull_meV_per_atom": 0, "magnetic_order": "none"}, "notes_on_the_results": {"notes": ["Within 1.5 eV of the Fermi level the density of states, per eV and atom and averaged over about 0.1 eV, is highest (0.92) at +0.30 eV. It stays above half of that from +0.08 to +0.62 eV. Within 1.5 eV of the Fermi level it is lowest (0.18) at +1.30 eV."]}, "run_times": {"this_property": ["Our DFT code, r²SCAN single point with density of states (10 atoms, 324 k-points, 1,792-point k-mesh for the density of states): 24 s on 16 vCPUs (AMD EPYC)."]}}